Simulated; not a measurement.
{"subject": "A step of wet etching: the Si–H bond of Si(GeH₃)(SiH₃)₂–H, attacked in water by H₂O₂, as an oxidant, with 3 further water molecules", "context": "The cluster is a free molecule that stands for one site of SiGe, with no lattice to hold it. The etchant is met in peroxide baths. Clusters and etchants are crossed systematically, so this needn't be a workable etch, and one step's rate isn't a film's etch rate.", "cluster_smiles": "[SiH3][Si:1]([SiH3])([GeH3])[H:2]", "etchant_smiles": "[OH:3][OH:4]", "numbered_atoms": "1 is the centre, 2 leaves it, and 3 or an atom like it attacks, and parts from 4. Protons on N, O, S and halogens are free to move, so the names are of the starting forms.", "total_charge": 0, "method": {"search": "A learned potential (OrbMol-v2), with a correction for the solvent that we fitted to DFT, searched at random for the complexes, intermediates and saddles, with protons passing directly or by way of the other molecules. It kept only paths on which the named etchant breaks the named bond, though a water may bind the centre too, and which leave the cluster's other bonds whole. So an attack by another of the molecules, on another bond or on a capping group may be faster. Most of that search ran on a quicker network that we taught to copy the potential, which then refined the lowest. A further search sought only a 1,2-shift, in which the oxidant's O binds one end of the bond, and the other end moves on to it as the oxidant splits. All structures are closed shells, so no path by way of radicals, or of the solid's own electrons and holes, was searched.", "structures_and_vibrations": "B3LYP-D4 in PySCF, in a C-PCM continuum of water with SMD's radii (but at least 2 Å for metals), then converged the lowest candidates, followed each saddle downhill to both its ends by relaxations in short steps, and gave the vibrations, by differences of its forces. Its basis is def2-SVP on H to F, and def2-TZVP on heavier atoms without the main groups' f functions, with diffuse functions on N, chalcogens and halogens. Every structure, vibration and energy here is from DFT or beyond. ", "energies": "Final energies are single points by PySCF, in the def2-TZVPD basis with density fitting, in SMD's continuum of water at 25 °C, with SMD18's radii for Br and I and at least 2 Å for each metal. Elements past Kr have def2's scalar-relativistic core potentials, and there is no other relativity, no spin–orbit coupling and no counterpoise correction. The second continuum is C-PCM, with 1.2 times the van der Waals radii (1.32 Å for H, and at least 2.4 Å for metals) and no surface tensions. The values in a vacuum are on the same structures. There most ions with two or more negative charges don't bind their last electrons, which only the basis holds in. CCSD(T) is a composite estimate of its basis limit in a vacuum, with ωB97M-V's solvation energy added: Hartree–Fock in quadruple zeta, MP2's correlation extrapolated from triple and quadruple zeta (both by PySCF), and Psi4's DLPNO-CCSD(T) less its local MP2 in triple zeta, with its normal cut-offs, but for a tight one on pairs and looser ones on triples. The bases are jun-cc-pV(n+d)Z for H, B to F and Al to Cl, cc-pwCVnZ for the d block, and aug-cc-pwCVnZ less its highest diffuse shell for the heavier p block, with core potentials from Cu on. The d block's outer cores and the heavier p block's d shells are correlated, and other cores are frozen. On 14 small reactions of ours, the local approximation was 0.014 eV (0.6% of their mean size) from canonical CCSD(T) on average, and at most 0.04 eV (3%), and bound every complex a little too weakly.", "charges_and_bond_orders": "Charges, Wiberg's bond orders (both in intrinsic atomic orbitals) and frontier levels are ωB97M-V's in SMD. Atoms are numbered by their lines in that point's own structure, and angles are in degrees.", "free_energies": "A free energy adds to each method's energy the zero-point and thermal terms of a rigid rotor and harmonic oscillator, with Grimme's free-rotor entropy for soft modes, at 1 mol/L. Each state is the lowest arrangement that was found for it, with no symmetry number or entropy of conformers, so values are for one bond. Changes of conformer and of hydrogen bonds, the moves of protons away from an intermediate's centre or within the reactants' and products' complexes, and a metal's uptake of water are all taken to be fast.", "barriers_and_rates": "The barrier is the largest rise in free energy along the path, from the separate reactants, their complex, or any intermediate that is reached before that rise's top. B3LYP-D4, with estimated thermal terms, judges which minima off the path are so reached. But where such a minimum seemed deep enough to raise the barrier, and its way in lay within about 30 kJ/mol of that top, ωB97M-V at 25 °C settles it for all methods. Every method's barrier is along the path that is lowest by ωB97M-V, which needn't be its own lowest. Rates are Eyring's, with no tunnelling or recrossing. The continuum is that of pure water at 25 °C at every temperature, which is a rough stand-in for a hot or concentrated bath, and its own entropy is counted in the energy. Bringing molecules together costs a gas's entropy here, so a barrier from the separate reactants probably grows too fast with temperature, by roughly 15 kJ/mol in 100 K, and these rates give no reliable activation energy."}, "known_errors": "These calculations missed their check against measurements, in every method. On 31 measured rates of molecules in water, ωB97M-V's barriers are 13 kJ/mol (17%) off on average, which is over a hundredfold in rate. It orders 49 of 53 clearly different pairs of molecules' rates rightly, but its differences are about as far off as the measured ones are large. Against 19 etch rates of Si, Ge and their compounds, each taken as one site's barrier, it's 27 kJ/mol (30%) off, and orders only 16 of 21 clear pairs rightly, so it doesn't predict selectivities. Its 22 activation energies are 30 kJ/mol (51%) too low on average. No molecule tested an oxidation, fluoride's attack on Si, or any bond of Si or Ge but Si–O, and nothing tested HfO₂, ZrO₂, a low-k film or any III–V compound but AlN. For Si–Si and Si–H bonds, ωB97M-V's barriers are 4 kJ/mol (5%) off on average against five etch rates of silicon, in baths with no oxidant. In our oxidations by peroxides, ωB97M-V is on average 14 kJ/mol (about 12% of the barrier) above CCSD(T) at 100 highest saddles whose O–O is over 1.7 Å, by up to 49, but on average level with it at 292 shorter ones. So a barrier with a long O–O is probably too high, and its choice between two mechanisms with unlike O–O lengths is unreliable. The products' complex is the lowest oxidised form that was found, which may lie further steps beyond the last saddle. In our own tests, three new searches in place of the one, with an earlier and less thorough way of following them up, moved 102 barriers by 4 kJ/mol (6%) on average, 13 of them by over 10, and by at most 26. Converging and vibrating the structures again in a triple-zeta basis on every atom moved 21 smaller cases' barriers by 1.2 kJ/mol (1.4%) on average, and by at most 4. The forces leave out the grid's response. Adding it, on a finer grid, moved 34 structures' free energies by 0.3 kJ/mol on average (0.4% of a typical barrier), and by at most 3.", "separate_reactants": {"about": "The zero of every level is the cluster alone at 1 mol/L, and the etchant together with its waters at 1 mol/L, each in the continuum.", "cluster": {"centre": "Si2", "centre's_charge": 0.04, "centre's_neighbours": [{"atoms": "Si2–H8", "group": "H, which leaves", "length_ang": 1.491, "bond_order": 0.96, "charge": -0.1}, {"atoms": "Si2–Si1", "group": "SiH₃", "length_ang": 2.345, "bond_order": 1.0, "charge": 0.41, "angle_from_the_leaving_atom": 109}, {"atoms": "Si2–Si3", "group": "SiH₃", "length_ang": 2.345, "bond_order": 1.0, "charge": 0.41, "angle_from_the_leaving_atom": 109}, {"atoms": "Si2–Ge4", "group": "GeH₃", "length_ang": 2.394, "bond_order": 0.99, "charge": 0.25, "angle_from_the_leaving_atom": 109}], "highest_filled_eV": -9.611, "lowest_empty_eV": 1.115}, "etchant_with_its_waters": {"molecules": "H₂O₂ + 3 H₂O", "highest_filled_eV": -10.452}}, "mechanism": "oxidation in several steps", "lowest_path_found": [{"point": "the reactants' complex", "molecules": "GeSi₃H₁₀ + H₂O₂ + 3 H₂O", "free_energy_at_25_C_kJ_per_mol": {"ωB97M-V": 30.6, "PBE0-D3(BJ)": 30.3, "r²SCAN-D4": 30.8, "LC-ωPBE-D3(BJ)": 30.3, "ωB97M-V in C-PCM": 41.2}, "energy_without_thermal_terms_by_ωB97M-V_kJ_per_mol": -22.2, "centre": "Si2", "centre's_charge": 0.04, "centre's_neighbours": [{"atoms": "Si2–H5", "group": "H, which leaves", "length_ang": 1.486, "bond_order": 0.96, "charge": -0.1}, {"atoms": "Si2–Si1", "group": "SiH₃", "length_ang": 2.345, "bond_order": 1.0, "charge": 0.41, "angle_from_the_leaving_atom": 109}, {"atoms": "Si2–Si3", "group": "SiH₃", "length_ang": 2.344, "bond_order": 1.0, "charge": 0.41, "angle_from_the_leaving_atom": 110}, {"atoms": "Si2–Ge4", "group": "GeH₃", "length_ang": 2.395, "bond_order": 0.99, "charge": 0.24, "angle_from_the_leaving_atom": 109}]}, {"point": "saddle 1", "what": "Between the two ends of its descents, Si2–O7 forms, H25 moves from O10 to O9 and H27 moves from O7 to O10.", "unstable_mode_per_cm": "522i", "that_mode_mostly_changes": ["O10–H25", "O9–H25"], "free_energy_at_25_C_kJ_per_mol": {"ωB97M-V": 104.2, "PBE0-D3(BJ)": 98.1, "r²SCAN-D4": 85.7, "LC-ωPBE-D3(BJ)": 109.9, "ωB97M-V in C-PCM": 108.6}, "energy_without_thermal_terms_by_ωB97M-V_kJ_per_mol": 56.4, "note": "By ωB97M-V, with the thermal terms, it lies under a neighbouring minimum, and so is no barrier from that side.", "centre": "Si2", "centre's_charge": 0.33, "centre's_neighbours": [{"atoms": "Si2–H5", "group": "H, which leaves", "length_ang": 1.493, "bond_order": 0.9, "charge": -0.14}, {"atoms": "Si2–Si1", "group": "SiH₃", "length_ang": 2.34, "bond_order": 0.97, "charge": 0.36, "angle_from_the_leaving_atom": 119}, {"atoms": "Si2–Si3", "group": "SiH₃", "length_ang": 2.351, "bond_order": 0.95, "charge": 0.35, "angle_from_the_leaving_atom": 123}, {"atoms": "Si2–Ge4", "group": "GeH₃", "length_ang": 2.547, "bond_order": 0.74, "charge": 0.01, "angle_from_the_leaving_atom": 90}, {"atoms": "Si2–O7", "group": "O(O)", "length_ang": 1.975, "bond_order": 0.31, "charge": -0.5, "hydrogen_bonds_accepted": 2, "angle_from_the_leaving_atom": 87}], "other_changing_bonds": [{"atoms": "O7–H27", "length_ang": 1.568, "bond_order": 0.17}, {"atoms": "O9–H25", "length_ang": 1.18, "bond_order": 0.45}, {"atoms": "O10–H25", "length_ang": 1.242, "bond_order": 0.39}, {"atoms": "O10–H27", "length_ang": 1.022, "bond_order": 0.67}]}, {"point": "intermediate 1", "what": "an adduct", "molecules": "GeSi₃H₁₁O₂⁻ + H₃O⁺ + 2 H₂O", "free_energy_at_25_C_kJ_per_mol": {"ωB97M-V": 104.9, "PBE0-D3(BJ)": 100.0, "r²SCAN-D4": 88.0, "LC-ωPBE-D3(BJ)": 112.2, "ωB97M-V in C-PCM": 110.3}, "energy_without_thermal_terms_by_ωB97M-V_kJ_per_mol": 54.3, "centre": "Si2", "centre's_charge": 0.34, "centre's_neighbours": [{"atoms": "Si2–H5", "group": "H, which leaves", "length_ang": 1.493, "bond_order": 0.9, "charge": -0.15}, {"atoms": "Si2–Si1", "group": "SiH₃", "length_ang": 2.34, "bond_order": 0.97, "charge": 0.36, "angle_from_the_leaving_atom": 119}, {"atoms": "Si2–Si3", "group": "SiH₃", "length_ang": 2.352, "bond_order": 0.95, "charge": 0.35, "angle_from_the_leaving_atom": 123}, {"atoms": "Si2–Ge4", "group": "GeH₃", "length_ang": 2.56, "bond_order": 0.72, "charge": -0.0, "angle_from_the_leaving_atom": 89}, {"atoms": "Si2–O7", "group": "O(O)", "length_ang": 1.946, "bond_order": 0.33, "charge": -0.51, "hydrogen_bonds_accepted": 2, "angle_from_the_leaving_atom": 88}]}, {"point": "saddle 2", "what": "Between the two ends of its descents, H5–O7 forms, Si2–H5 breaks and O6–O7 breaks.", "unstable_mode_per_cm": "566i", "that_mode_mostly_changes": ["H5–O7", "O6–O7"], "free_energy_at_25_C_kJ_per_mol": {"ωB97M-V": 145.8, "PBE0-D3(BJ)": 131.7, "r²SCAN-D4": 101.1, "LC-ωPBE-D3(BJ)": 166.9, "ωB97M-V in C-PCM": 145.4}, "energy_without_thermal_terms_by_ωB97M-V_kJ_per_mol": 103.5, "centre": "Si2", "centre's_charge": 0.37, "centre's_neighbours": [{"atoms": "Si2–H5", "group": "H, which leaves", "length_ang": 1.547, "bond_order": 0.7, "charge": -0.1}, {"atoms": "Si2–Si1", "group": "SiH₃", "length_ang": 2.346, "bond_order": 0.96, "charge": 0.36, "angle_from_the_leaving_atom": 122}, {"atoms": "Si2–Si3", "group": "SiH₃", "length_ang": 2.346, "bond_order": 0.96, "charge": 0.35, "angle_from_the_leaving_atom": 122}, {"atoms": "Si2–Ge4", "group": "GeH₃", "length_ang": 2.491, "bond_order": 0.8, "charge": 0.08, "angle_from_the_leaving_atom": 89}, {"atoms": "Si2–O7", "group": "O(O)", "length_ang": 1.854, "bond_order": 0.4, "charge": -0.53, "hydrogen_bonds_accepted": 1, "angle_from_the_leaving_atom": 63}], "other_changing_bonds": [{"atoms": "H5–O7", "length_ang": 1.806, "bond_order": 0.16}, {"atoms": "O6–O7", "length_ang": 1.654, "bond_order": 0.74}], "other_imaginary_modes_counted_as_real_per_cm": ["63i", "13i"]}, {"point": "the products' complex", "molecules": "GeSi₃H₁₀O + 4 H₂O", "free_energy_at_25_C_kJ_per_mol": {"ωB97M-V": -377.8, "PBE0-D3(BJ)": -378.6, "r²SCAN-D4": -378.7, "LC-ωPBE-D3(BJ)": -380.3, "ωB97M-V in C-PCM": -375.1}, "energy_without_thermal_terms_by_ωB97M-V_kJ_per_mol": -436.8, "centre": "Si2", "centre's_charge": 0.54, "centre's_neighbours": [{"atoms": "Si2–H5", "group": "H(O), which leaves", "length_ang": 2.309, "bond_order": 0, "charge": 0.38}, {"atoms": "Si2–Si1", "group": "SiH₃", "length_ang": 2.347, "bond_order": 0.98, "charge": 0.39}, {"atoms": "Si2–Si3", "group": "SiH₃", "length_ang": 2.353, "bond_order": 0.96, "charge": 0.37}, {"atoms": "Si2–Ge4", "group": "GeH₃", "length_ang": 2.404, "bond_order": 0.94, "charge": 0.18}, {"atoms": "Si2–O6", "group": "OH", "length_ang": 1.674, "bond_order": 0.75, "charge": -0.89, "hydrogen_bonds_accepted": 1}]}], "barrier": {"at_25_C_kJ_per_mol": {"ωB97M-V": 145.8, "PBE0-D3(BJ)": 131.7, "r²SCAN-D4": 101.1, "LC-ωPBE-D3(BJ)": 166.9, "ωB97M-V in C-PCM": 145.4}, "range_over_the_methods_kJ_per_mol": 65.8, "that_range_as_percent_of_ωB97M-V's_barrier": 45, "by_ωB97M-V_it_runs": "from the separate reactants to saddle 2", "its_parts_by_ωB97M-V_kJ_per_mol": {"energy_in_a_vacuum": 74.4, "the_continuum": 29.0, "zero_point_energy": -6.4, "thermal_enthalpy": 2.6, "minus_T_times_entropy": 46.1}, "the_same_rise_by_the_structures'_B3LYP-D4_kJ_per_mol": 136.5}, "rates": [{"celsius": 25, "barrier_by_ωB97M-V_kJ_per_mol": 145.8, "log10_of_the_rate_per_second_with_1_mol_per_L_of_etchant": {"ωB97M-V": -12.8, "PBE0-D3(BJ)": -10.3, "r²SCAN-D4": -4.9, "LC-ωPBE-D3(BJ)": -16.4, "ωB97M-V in C-PCM": -12.7}, "log10_of_the_dilute_rate_constant_from_the_separate_reactants_by_ωB97M-V_L_per_mol_s": -12.8}, {"celsius": 80, "barrier_by_ωB97M-V_kJ_per_mol": 155.2, "log10_of_the_rate_per_second_with_1_mol_per_L_of_etchant": {"ωB97M-V": -10.1, "PBE0-D3(BJ)": -8.0, "r²SCAN-D4": -3.5, "LC-ωPBE-D3(BJ)": -13.2, "ωB97M-V in C-PCM": -10.0}}], "another_path": {"mechanism": "oxidation in one step", "points": ["the reactants' complex", {"point": "saddle 3", "what": "Between the two ends of its descents, Si2–O6 forms, H5–O6 forms, Si2–H5 breaks, O6–O7 breaks, H20 moves from O6 to O10, H23 moves from O8 to O9, H25 moves from O9 to O7 and H26 moves from O10 to O8.", "unstable_mode_per_cm": "826i", "that_mode_mostly_changes": ["H5–O6", "Si2–H5"], "free_energy_at_25_C_kJ_per_mol": {"ωB97M-V": 181.1, "PBE0-D3(BJ)": 141.1, "r²SCAN-D4": 100.0, "LC-ωPBE-D3(BJ)": 204.3, "ωB97M-V in C-PCM": 189.0}, "energy_without_thermal_terms_by_ωB97M-V_kJ_per_mol": 139.4, "centre": "Si2", "centre's_charge": 0.08, "centre's_neighbours": [{"atoms": "Si2–H5", "group": "H, which leaves", "length_ang": 1.643, "bond_order": 0.54, "charge": 0.06}, {"atoms": "Si2–Si1", "group": "SiH₃", "length_ang": 2.345, "bond_order": 0.99, "charge": 0.43, "angle_from_the_leaving_atom": 104}, {"atoms": "Si2–Si3", "group": "SiH₃", "length_ang": 2.348, "bond_order": 0.98, "charge": 0.44, "angle_from_the_leaving_atom": 101}, {"atoms": "Si2–Ge4", "group": "GeH₃", "length_ang": 2.395, "bond_order": 0.99, "charge": 0.27, "angle_from_the_leaving_atom": 106}, {"atoms": "Si2–O6", "group": "OH(O)", "length_ang": 2.874, "bond_order": 0.14, "charge": -0.48, "hydrogen_bonds_accepted": 0, "angle_from_the_leaving_atom": 8}], "other_changing_bonds": [{"atoms": "H5–O6", "length_ang": 1.268, "bond_order": 0.38}, {"atoms": "O6–O7", "length_ang": 1.831, "bond_order": 0.56}]}, "the products' complex"], "barrier_at_25_C_kJ_per_mol": {"ωB97M-V": 181.1, "PBE0-D3(BJ)": 141.1, "r²SCAN-D4": 100.0, "LC-ωPBE-D3(BJ)": 204.3, "ωB97M-V in C-PCM": 189.0}}, "net_reaction": {"about": "That bond's reaction with the neutral reagent, between separate molecules in the continuum with no explicit water, each at 1 mol/L but for water, which is pure. The path's own products may differ from these, as by taking up water. Against eight measured equilibria, ωB97M-V's net reactions are 28 kJ/mol (109%) too favourable for the four in which HF replaces a borate's OH, and 6 (47%) off on average for the rest.", "smiles": "OO + [SiH3][SiH]([SiH3])[GeH3] >> O + O[Si]([SiH3])([SiH3])[GeH3]", "free_energy_at_25_C_kJ_per_mol": {"ωB97M-V": -393.1, "PBE0-D3(BJ)": -386.8, "r²SCAN-D4": -389.1, "LC-ωPBE-D3(BJ)": -393.6, "CCSD(T)": -403.5, "ωB97M-V in C-PCM": -390.7}, "energy_without_thermal_terms_by_ωB97M-V_kJ_per_mol": -409.6}, "other_saddles_or_held_points": {"about": "These are the structures' own B3LYP-D4 energies, with no thermal terms, above the reactants' complex. None is on the paths above.", "list": [{"between": ["intermediate 1", "a side reaction's product"], "is_a_saddle": true, "energy_kJ_per_mol": 110.8, "changing_bonds_ang": ["Si–Si 2.47", "Si–O 2.50", "O–O 1.71", "O–H 1.05", "O–H 1.47"]}]}, "starts_in_the_search": 11841, "series": ["Si–H, with SiH₃ or GeH₃ on the centre, in which what changes is the number of GeH₃ groups on the centre", "Si(GeH₃)(SiH₃)₂–H with each etchant"], "structures_ang": {"the separate cluster": ["Si 1.627 1.515 -0.111", "Si -0.474 0.474 -0.096", "Si -0.843 -0.536 1.988", "Ge -0.568 -1.183 -1.822", "H 1.716 2.557 0.947", "H 2.687 0.503 0.139", "H 1.893 2.158 -1.426", "H -1.531 1.496 -0.341", "H -0.797 0.468 3.085", "H -2.167 -1.211 2.024", "H 0.210 -1.555 2.241", "H 0.528 -2.243 -1.591", "H -0.344 -0.548 -3.210", "H -1.937 -1.895 -1.826"], "the reactants' complex": ["Si -0.731 3.623 -0.185", "Si -0.675 1.315 0.226", "Si -0.984 0.912 2.515", "Ge -2.418 0.254 -1.028", "H 0.639 0.774 -0.209", "O 1.680 -1.380 1.942", "O 2.860 -2.020 1.406", "O -0.150 -2.587 0.382", "O 3.042 -0.726 -0.957", "O 0.706 -1.700 -2.111", "H -2.037 4.178 0.259", "H 0.352 4.329 0.551", "H -0.572 3.910 -1.636", "H 0.135 1.471 3.319", "H -2.246 1.564 2.958", "H -1.092 -0.543 2.796", "H -1.989 0.063 -2.499", "H -3.697 1.116 -1.005", "H -2.768 -1.132 -0.446", "H 0.947 -1.820 1.426", "H 2.997 -1.536 0.544", "H -1.061 -2.284 0.521", "H 0.080 -2.283 -0.526", "H 3.800 -0.997 -1.497", "H 2.249 -1.044 -1.447", "H 0.109 -1.057 -2.528", "H 0.823 -2.401 -2.771"], "saddle 1": ["Si -1.003 1.920 -1.766", "Si 0.497 1.303 -0.079", "Si -0.397 0.487 1.937", "Ge 0.534 3.674 0.849", "H 1.963 1.388 -0.348", "O 1.228 -0.685 -1.999", "O 0.603 -0.571 -0.691", "O -1.677 -2.025 -0.869", "O -0.512 -3.872 0.509", "O 1.527 -2.581 0.643", "H -0.429 2.997 -2.623", "H -1.437 0.820 -2.672", "H -2.230 2.484 -1.136", "H -0.766 -0.955 1.975", "H 0.568 0.722 3.049", "H -1.624 1.271 2.246", "H 1.369 3.854 2.162", "H 1.206 4.707 -0.118", "H -0.819 4.373 1.210", "H 2.148 -0.413 -1.822", "H -1.081 -3.222 -0.037", "H -0.881 -1.429 -0.892", "H -1.860 -2.254 -1.793", "H -0.927 -3.949 1.386", "H 0.514 -3.300 0.615", "H 2.244 -2.998 0.139", "H 1.243 -1.747 0.125"], "intermediate 1": ["Si -1.023 1.934 -1.768", "Si 0.494 1.288 -0.107", "Si -0.378 0.465 1.916", "Ge 0.512 3.660 0.854", "H 1.958 1.410 -0.376", "O 1.220 -0.657 -2.037", "O 0.608 -0.556 -0.721", "O -1.607 -2.029 -0.875", "O -0.586 -3.813 0.538", "O 1.594 -2.598 0.687", "H -0.469 3.036 -2.607", "H -1.455 0.851 -2.696", "H -2.252 2.470 -1.117", "H -0.750 -0.977 1.957", "H 0.599 0.695 3.017", "H -1.603 1.247 2.244", "H 1.386 3.846 2.142", "H 1.135 4.721 -0.118", "H -0.837 4.338 1.270", "H 2.158 -0.469 -1.851", "H -1.104 -3.113 -0.069", "H -0.813 -1.418 -0.901", "H -1.768 -2.301 -1.792", "H -1.019 -3.835 1.410", "H 0.373 -3.379 0.658", "H 2.305 -3.024 0.183", "H 1.322 -1.792 0.158"], "saddle 2": ["Si 2.366 0.992 -1.059", "Si 0.390 -0.272 -1.130", "Si -1.543 0.964 -1.620", "Ge 0.729 -1.186 -3.422", "H 0.315 -1.721 -0.595", "O -0.001 0.876 1.649", "O 0.123 -0.469 0.693", "O -2.247 -1.830 1.382", "O 1.833 0.344 3.403", "O -2.360 0.574 2.624", "H 2.462 1.897 0.120", "H 3.554 0.092 -1.021", "H 2.485 1.828 -2.286", "H -1.352 1.767 -2.859", "H -1.948 1.896 -0.531", "H -2.692 0.045 -1.861", "H 0.907 -0.126 -4.550", "H -0.451 -2.083 -3.900", "H 1.983 -2.103 -3.535", "H -0.925 0.767 2.089", "H 0.710 0.670 2.347", "H -1.394 -1.467 1.051", "H -2.799 -1.937 0.592", "H 2.149 -0.569 3.299", "H 2.619 0.896 3.262", "H -2.382 0.489 3.590", "H -2.530 -0.336 2.270"], "the products' complex": ["Si -0.731 -2.711 1.694", "Si 0.521 -1.176 0.435", "Si 2.743 -1.908 0.179", "Ge -0.468 -0.981 -1.747", "H 0.997 1.036 0.895", "O 0.475 0.268 1.279", "O 1.782 2.299 0.212", "O -2.423 2.255 -0.726", "O 0.013 3.018 -1.717", "O -1.963 1.383 1.829", "H -0.774 -4.016 0.982", "H -0.133 -2.924 3.040", "H -2.125 -2.222 1.873", "H 2.767 -3.199 -0.560", "H 3.536 -0.912 -0.590", "H 3.401 -2.107 1.499", "H -1.970 -0.629 -1.670", "H 0.232 0.100 -2.598", "H -0.339 -2.327 -2.495", "H -1.084 0.949 1.700", "H 2.593 1.999 -0.225", "H -2.665 1.464 -1.232", "H -0.872 2.744 -1.363", "H 0.169 2.422 -2.466", "H 1.177 2.583 -0.524", "H -2.301 1.928 0.201", "H -2.558 0.665 2.095"], "saddle 3": ["Si -0.342 -2.905 1.652", "Si 0.628 -1.718 -0.123", "Si 2.694 -2.550 -0.866", "Ge -0.906 -1.179 -1.882", "H 1.081 -0.291 0.555", "O 1.036 0.895 1.002", "O 1.179 2.604 1.643", "O -2.013 2.480 -1.179", "O 0.102 3.989 -0.387", "O -1.616 1.053 1.098", "H -0.744 -4.255 1.178", "H 0.625 -3.046 2.770", "H -1.545 -2.175 2.127", "H 2.478 -3.879 -1.496", "H 3.279 -1.623 -1.867", "H 3.627 -2.696 0.280", "H -2.316 -0.959 -1.306", "H -0.439 0.095 -2.609", "H -0.943 -2.350 -2.884", "H 0.025 0.942 1.031", "H 0.692 2.472 2.475", "H -1.709 1.937 -1.923", "H -1.246 3.072 -0.964", "H -0.144 4.870 -0.068", "H 0.461 3.510 0.411", "H -1.863 1.507 0.250", "H -2.080 0.203 1.083"]}, "run_times": ["search by a learned potential (OrbMol-v2) plus a model of solvation, 2 runs (27 atoms): 321 to 428 s each on 32 vCPUs (AMD EPYC, Intel Xeon).", "convergence of saddles, with the descents to their ends, by B3LYP-D4 in C-PCM water, in PySCF, 7 runs (27 atoms): 299 to 2,954 s each on 8 vCPUs (AMD EPYC).", "relaxation of the lowest candidates by B3LYP-D4 in C-PCM water, in PySCF, 4 runs (27 atoms): 38 to 442 s each on 8 vCPUs (AMD EPYC, Intel Xeon).", "vibrations by B3LYP-D4 in C-PCM water, in PySCF, 8 runs (14 to 27 atoms): 124 to 1,287 s each on 16 vCPUs (AMD EPYC, Intel Xeon).", "def2-TZVPD single points in PySCF, in four functionals in SMD water, and in ωB97M-V also in C-PCM and a vacuum, 12 runs (3 to 27 atoms): 18 to 1,041 s each on 4 vCPUs (AMD EPYC, Intel Xeon).", "search by a learned potential (OrbMol-v2) plus a model of solvation, 4 runs (13 to 15 atoms): 24 to 167 s each on 16 vCPUs (AMD EPYC).", "relaxation of the lowest candidates by B3LYP-D4 in C-PCM water, in PySCF, 5 runs (3 to 15 atoms): 17 to 144 s each on 4 vCPUs (AMD EPYC).", "vibrations by B3LYP-D4 in C-PCM water, in PySCF, 3 runs (3 to 13 atoms): 7 to 184 s each on 4 vCPUs (AMD EPYC, Intel Xeon).", "search by a learned potential (OrbMol-v2) plus a model of solvation, 2 runs (3 to 4 atoms): 10 to 60 s each on 4 vCPUs (AMD EPYC)."]}